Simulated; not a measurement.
{"material": "amorphous Hf₅₁La₂₄Nb₂₀Zr₅ oxide", "family": "amorphous high-κ oxides", "design": {"base": "Hf", "second": "La", "second_percent": 24, "third": "Zr", "third_percent": 5, "fourth": "Nb", "fourth_percent": 20, "nitrogen": 0}, "nominal_atomic_percent": {"Hf": 17.11, "La": 8.05, "Nb": 6.71, "O": 66.44, "Zr": 1.68}, "method": "One cell of this glass, which learned potentials quenched from the melt and DFT then relaxed. One cell's values scatter about the glass's. Springs kept the hot anions from pairing. So fast a quench leaves more disorder than a real glass has, and the composition may really crystallise or unmix. VASP then calculated the cells in r²SCAN+rVV10 at one k-point, without spin. A cell counts as relaxed if no force is over 0.15 eV/Å. A learned potential proposes how the ions follow a strain or a field, and directions in which it slides are pinned. That can leave one cell's modulus a fifth too high. The moduli are Voigt's averages, an upper bound. Neighbours are counted within 1.32 times the cation's usual distance to its three nearest anions, and their means are over the cations. The mean bond length averages each kind of bond's median. The formation energy is from the elements' crystals and molecules, whose runs had their own cutoff and k-meshes, with no correction. The electrons' responses are plain r²SCAN's. The spectrum is of independent electrons on a finer mesh, with the empty bands raised by HSE06's shift. Tauc's line is fitted where α is 30,000 to 200,000 per cm, and no gap is given where it ends well below the cells' lowest transitions. The index is at 633 nm, from ε∞ in a finite field, with that spectrum's dispersion.", "check_against_measurements": {"summary": "Against measurements on dense films and bulk glasses of oxides and oxynitrides, this method's mean error, and its root-mean-square error in a change, were: density 1% low and 5% (45 cases); Young's modulus 18% low and 21% (29 cases); index 1% high and 3% (34 cases); dielectric constant κ 3% low and 37% (76 cases); Tauc gap 13% low and 23% (31 cases, and 1 with no value). Over amorphous materials of all sorts, they were 1% high and 2% for 50 bond lengths, and 1% high and 13% for 53 coordination numbers. No formation energy or thermal conductivity was compared.", "properties": {"density": {"bar": "met", "least_change_taken_as_resolved": "12%"}, "Young's modulus": {"bar": "missed, with an error in a change of 21% (23% among films), against a bar of 11% and 64% for predicting no change", "least_change_taken_as_resolved": "26%"}, "refractive index": {"bar": "missed, with an error in a change of 4.1% among films, against a bar of 3.5% and 19% for predicting no change", "least_change_taken_as_resolved": "7%"}, "dielectric constant κ": {"bar": "missed, with an error in a change of 37% (45% among films), against a bar of 15% and 90% for predicting no change", "least_change_taken_as_resolved": "57%"}, "Tauc gap": {"bar": "missed, with an error in a change of 23%, against a bar of 9% and 39% for predicting no change", "least_change_taken_as_resolved": "26%"}, "mean bond length": {"bar": "missed, with an error in a change of 2.7% among films, against a bar of 2% and 22% for predicting no change", "least_change_taken_as_resolved": "4%"}, "mean coordination number": {"bar": "missed, with an error in a change of 13% (15% among films), against a bar of 10% and 69% for predicting no change", "least_change_taken_as_resolved": "17%"}}}, "atoms_in_the_cell": {"Hf": 17, "La": 8, "Nb": 8, "O": 68, "Zr": 1}, "density_g_per_cm3": 7.061, "youngs_modulus_gpa": 92.82, "mean_coordination": 6.5, "mean_bond_length_angstrom": 2.185, "formation_energy_ev_per_atom": -3.515, "bulk_modulus_gpa": 90.12, "shear_modulus_gpa": 34.938, "failures": [], "structure_from_the_learned_potential": {"cubic_cell_side_angstrom": 11.28, "positions_angstrom": {"Hf": [[5.175, 0.293, 4.935], [5.905, 6.708, 3.376], [1.089, 3.218, 8.386], [10.987, 6.213, 6.678], [9.607, 0.958, 10.203], [9.913, 11.262, 7.219], [3.499, 8.855, 4.426], [9.616, 4.026, 10.913], [8.428, 8.155, 4.975], [2.212, 0.477, 6.79], [5.556, 7.831, 6.522], [1.607, 8.557, 7.775], [4.226, 7.535, 9.547], [2.982, 5.823, 6.484], [9.325, 3.631, 7.681], [4.826, 10.554, 8.192], [2.332, 0.141, 10.253]], "La": [[0.69, 6.339, 10.363], [2.785, 0.324, 2.54], [9.015, 4.488, 3.359], [8.67, 8.159, 8.602], [1.013, 3.31, 1.499], [8.104, 11.0, 2.308], [0.065, 9.584, 4.506], [3.85, 3.405, 10.746]], "Nb": [[0.054, 10.068, 0.738], [8.28, 1.673, 5.025], [6.338, 2.081, 7.581], [4.142, 3.537, 3.384], [7.204, 5.778, 0.083], [2.993, 8.194, 1.291], [6.037, 0.443, 11.063], [5.851, 4.983, 8.631]], "O": [[2.784, 10.295, 8.26], [8.368, 2.084, 3.218], [1.304, 5.687, 5.324], [4.08, 5.556, 9.468], [10.955, 4.993, 0.775], [4.425, 8.284, 0.091], [9.244, 5.67, 7.491], [11.183, 3.855, 3.582], [1.906, 8.486, 5.753], [6.258, 10.434, 1.031], [5.234, 5.744, 7.044], [2.274, 8.074, 9.706], [6.139, 4.391, 10.633], [4.577, 10.332, 3.479], [7.197, 3.875, 7.731], [10.292, 7.33, 5.171], [2.538, 4.075, 7.321], [4.811, 9.749, 6.161], [4.221, 7.728, 2.693], [1.455, 6.419, 7.77], [9.166, 9.348, 3.54], [6.262, 2.149, 5.709], [2.691, 11.058, 4.989], [4.259, 7.0, 5.075], [1.72, 3.982, 10.2], [3.455, 4.046, 1.739], [5.677, 8.795, 8.536], [6.469, 6.603, 9.517], [0.333, 11.092, 10.334], [8.237, 1.471, 7.186], [9.846, 0.655, 5.22], [9.571, 10.656, 0.491], [11.246, 8.284, 0.56], [5.162, 1.747, 0.642], [9.152, 10.636, 8.96], [7.113, 0.038, 4.606], [0.313, 10.883, 2.434], [2.081, 8.996, 3.021], [2.392, 1.492, 0.404], [5.65, 4.705, 3.424], [2.257, 6.625, 0.87], [3.365, 4.3, 4.897], [8.145, 4.446, 1.072], [10.721, 4.369, 9.208], [6.541, 6.838, 1.439], [11.145, 4.08, 6.723], [3.629, 7.652, 7.538], [10.656, 1.725, 8.34], [6.313, 0.562, 8.815], [4.694, 1.727, 3.556], [10.473, 2.301, 0.245], [5.053, 3.117, 8.605], [4.356, 10.97, 10.149], [7.887, 6.436, 3.882], [2.234, 10.007, 0.593], [1.201, 2.011, 6.274], [8.84, 6.14, 10.488], [2.26, 1.538, 8.771], [7.486, 7.579, 6.79], [9.197, 9.552, 6.411], [8.804, 3.439, 5.53], [10.926, 7.94, 8.114], [8.689, 2.812, 9.552], [7.8, 1.044, 11.185], [2.196, 2.51, 3.467], [0.558, 10.512, 6.964], [4.48, 0.891, 6.91], [6.342, 8.301, 4.601]], "Zr": [[1.261, 3.632, 5.035]]}}, "structure_relaxed_by_dft": {"cubic_cell_side_angstrom": 11.258, "positions_angstrom": {"Hf": [[5.261, 0.231, 4.896], [5.808, 6.723, 3.334], [1.061, 3.179, 8.382], [10.955, 6.204, 6.676], [9.648, 0.878, 10.134], [9.887, 0.005, 7.136], [3.399, 8.811, 4.4], [9.545, 3.915, 10.925], [8.364, 8.161, 4.902], [2.216, 0.458, 6.775], [5.516, 7.829, 6.504], [1.589, 8.549, 7.797], [4.21, 7.541, 9.564], [2.969, 5.824, 6.507], [9.284, 3.632, 7.671], [4.84, 10.559, 8.178], [2.368, 0.158, 10.252]], "La": [[0.657, 6.25, 10.336], [2.78, 0.328, 2.566], [9.066, 4.608, 3.317], [8.632, 8.109, 8.585], [1.031, 3.329, 1.517], [8.312, 11.073, 2.244], [0.043, 9.57, 4.535], [3.868, 3.439, 10.734]], "Nb": [[0.139, 10.008, 0.771], [8.284, 1.757, 4.97], [6.323, 2.079, 7.548], [4.145, 3.509, 3.415], [7.204, 5.837, 0.068], [2.771, 8.066, 1.255], [6.073, 0.442, 11.098], [5.844, 4.981, 8.611]], "O": [[2.81, 10.275, 8.265], [8.4, 2.174, 3.17], [1.287, 5.684, 5.352], [4.067, 5.56, 9.418], [10.852, 4.935, 0.812], [4.275, 8.282, 0.144], [9.209, 5.678, 7.538], [11.191, 3.872, 3.607], [1.852, 8.404, 5.775], [6.295, 10.494, 1.167], [5.229, 5.763, 7.029], [2.226, 8.071, 9.724], [6.18, 4.402, 10.564], [4.508, 10.287, 3.5], [7.172, 3.876, 7.687], [10.185, 7.249, 5.148], [2.491, 4.048, 7.29], [4.81, 9.754, 6.161], [4.041, 7.653, 2.683], [1.438, 6.394, 7.801], [9.184, 9.316, 3.466], [6.282, 2.128, 5.662], [2.535, 10.933, 4.972], [4.211, 6.994, 5.08], [1.703, 3.963, 10.187], [3.478, 3.988, 1.757], [5.645, 8.782, 8.53], [6.465, 6.62, 9.489], [0.363, 11.072, 10.341], [8.261, 1.52, 7.131], [9.857, 0.719, 5.157], [9.601, 10.344, 0.363], [0.418, 8.19, 0.777], [5.248, 1.813, 0.631], [9.12, 10.605, 8.868], [7.179, 0.056, 4.496], [0.212, 10.964, 2.384], [1.964, 8.977, 3.008], [2.441, 1.528, 0.403], [5.609, 4.721, 3.452], [2.336, 6.373, 0.784], [3.349, 4.306, 4.91], [8.096, 4.476, 1.066], [10.653, 4.313, 9.23], [6.425, 6.855, 1.387], [11.103, 4.066, 6.742], [3.598, 7.65, 7.559], [10.643, 1.681, 8.352], [6.348, 0.577, 8.774], [4.696, 1.689, 3.582], [10.434, 2.23, 0.276], [5.029, 3.12, 8.552], [4.403, 10.999, 10.144], [7.821, 6.487, 3.774], [2.253, 10.068, 0.616], [1.175, 1.981, 6.286], [8.854, 6.264, 10.512], [2.258, 1.529, 8.75], [7.464, 7.628, 6.738], [9.224, 9.569, 6.28], [8.775, 3.519, 5.496], [10.884, 7.924, 8.091], [8.638, 2.746, 9.521], [7.886, 0.951, 11.195], [2.204, 2.491, 3.497], [0.558, 10.487, 7.003], [4.485, 0.892, 6.861], [6.273, 8.302, 4.568]], "Zr": [[1.282, 3.62, 5.071]]}}, "run_times": ["melt and quench on the learned potential PET-MAD-S 1.6 (with VASP's single points, to correct its pressure), 6 runs (98 to 102 atoms): 5,123 to 7,052 s each on 4 vCPUs (AMD EPYC).", "r²SCAN+rVV10 relaxation in VASP, 6 runs (98 to 102 atoms): 839 to 1,383 s each on 16 vCPUs (AMD EPYC, Intel Xeon).", "r²SCAN response to a field in VASP, 4 runs (98 to 102 atoms): 1,797 to 4,821 s each on 16 vCPUs (AMD EPYC, Intel Xeon).", "r²SCAN response to a field in VASP (again, by damped steps, as the Born charges had missed their sum rule) (98 atoms): 6,436 s on 16 vCPUs (AMD EPYC).", "r²SCAN+rVV10 force constants in VASP, 4 runs (98 to 102 atoms): 916 to 3,582 s each on 16 vCPUs (AMD EPYC, Intel Xeon).", "r²SCAN+rVV10 elastic constants in VASP, 5 runs (98 to 102 atoms): 1,879 to 3,783 s each on 16 vCPUs (AMD EPYC).", "HSE06 levels in VASP, 4 runs (98 to 102 atoms): 392 to 514 s each on 16 vCPUs (AMD EPYC, Intel Xeon).", "r²SCAN optical spectrum in VASP, 4 runs (98 to 102 atoms): 663 to 1,320 s each on 16 vCPUs (AMD EPYC, Intel Xeon).", "r²SCAN+rVV10 elastic constants in VASP, with no result: 2,139 s on 16 vCPUs (AMD EPYC)."]}